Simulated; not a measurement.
{"formula": "GdRh2Si2", "space_group": "I4/mmm", "property": "relaxed structure and ground state", "method": {"name": "vdW-DF-cx", "program": "VASP 6.6.1", "in_general": "The crystal is relaxed with density functional theory in VASP, a plane-wave PAW code, using vdW-DF-cx, a nonlocal van der Waals functional, with spin. DFT starts from a learned potential's guess (PET-MAD or PET-OMat) where that lies near the starting structure, and from the starting structure too where the guess goes far. A few collinear magnetic orders are tried wherever a moment survives, and the relaxation keeps the starting symmetry unless such an order lowers it. All this is at 0 K, for perfectly ordered crystals, without zero-point energy, spin–orbit coupling or a Hubbard U. VASP gives the energies, forces and stresses, and our own optimiser moves the atoms and the cell, with the stress corrected for the finite cutoff."}, "values": {"volume_Å3_per_atom": 16.25, "density_g_per_cm3": 8.57, "formation_energy_eV_per_atom": -1.131, "band_gap_eV": 0.0, "magnetic_order": "antiferromagnetic", "net_spin_moment_μB_per_formula_unit": 0.0, "largest_atomic_spin_moment_μB": 7.0}, "structure": {"cell": {"a": 4.034, "c": 9.985}, "sites": [["Gd", "2a", 0, 0, 0], ["Rh", "4d", 0, 0.5, 0.25], ["Si", "4e", 0, 0, 0.3777]], "relaxed_in": "vdW-DF-cx", "starting_structure": "a calculated one from the Materials Project", "before_relaxation": {"space_group": "I4/mmm", "cell": {"a": 4.054, "c": 10.013}, "sites": [["Gd", "2a", 0, 0, 0], ["Rh", "4d", 0, 0.5, 0.25], ["Si", "4e", 0, 0, 0.3769]]}}, "notes_on_the_results": {"notes": ["Relaxed GdRh₂Si₂: space group I4/mmm, 5 atoms in the primitive cell, 16.25 Å³ per atom, 8.57 g/cm³", "Neighbours: Gd has 8 Si at 3.10 Å and 8 Rh at 3.21 Å. Rh has 4 Si at 2.39 Å, 4 Rh at 2.85 Å and 4 Gd at 3.21 Å. Si has 4 Rh at 2.39 Å, 1 Si at 2.44 Å and 4 Gd at 3.10 Å.", "Formation energy: −1.131 eV per atom, from hcp Gd (space group P6_3/mmc, antiferromagnetic in vdW-DF-cx, unlike the real metal), fcc Rh (space group Fm-3m) and Si (space group Fd-3m).", "Magnetism: antiferromagnetic, with no net moment. Spins are parallel out to 5.71 Å, and opposed in all of the Gd–Gd pairs at 5.75 Å and in none at 8.07 Å. The spins form alternating (001) layers, 5.0 Å apart. The moments within atomic spheres, whose radii are about 0.4 of each atom's shortest bond and so grow with it, are Gd ±7.00 μB.", "This is the lowest state found from four collinear starts. On the structure relaxed from parallel spins, rougher runs with fewer k-points give the states these energies in meV per Gd, by the share of Gd–Gd pairs that are opposed: this order (none at 4.04 Å, none at 5.71 Å and all at 5.75 Å), −19.7; all at 4.04 Å, none at 5.71 Å and half at 5.75 Å, −11.6; half at 4.04 Å, all at 5.71 Å and half at 5.75 Å, −1.0; parallel, 0. With each relaxed and with the full k-points, this state lies 17.7 meV per Gd below parallel spins.", "Band gap (vdW-DF-cx): none, so it is a metal. The density of states at the Fermi level, averaged over about 0.1 eV, is 0.34 per eV per atom."]}, "run_times": {"this_calculation": ["VASP, vdW-DF-cx single point, 7 runs (spin-polarised): from 35 s (5 atoms, 75 k-points, light settings) to 3.4 min (10 atoms, 288 k-points) on 16 vCPUs, summing to 13 min.", "The learned potential PET-OMat, finite-difference Hessian to precondition DFT's relaxation, 2 runs: 9 s (10 atoms) and 13 s (5 atoms) on 4 vCPUs (AMD EPYC).", "VASP, vdW-DF-cx relaxation, 2 runs (spin-polarised, 3 steps): 2.4 min (5 atoms, 243 k-points) and 12 min (10 atoms, 288 k-points) on 16 vCPUs (AMD EPYC).", "VASP, vdW-DF-cx single point with band energies (10 atoms, 288 k-points, bands at 91 k-points, spin-polarised): 7.1 min on 16 vCPUs (AMD EPYC).", "Together these used 9.3 vCPU-hours."]}}